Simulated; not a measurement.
{"formula": "K2Li4UO6", "space_group": "P-3m1", "property": "dielectric response", "method": {"name": "r²SCAN perturbation theory, at 0 K", "program": "dft", "known_error": "In our tests against measurements, in r²SCAN, electronic permittivities under 5, in transition metals' compounds, were typically 10% off (4 crystals), but no tested crystal had Pa or a heavier actinide."}, "notes": ["The indices and the reflectance, at normal incidence, hold well below the gap and above the vibrations, and the polarisability is by Clausius and Mossotti's relation. A single permittivity is a mean over directions, and the single index and the reflectance follow from the mean electronic permittivity. The principal indices are listed lowest first, and the birefringence is their spread.", "Tensors have x along a and y in the plane of a and b, and a Born tensor is that of the atom at its site's listed position, with a row for each direction of the field. An element's sites are numbered in the structure's order.", "The listed frequencies are harmonic, at Γ and transverse, with each degenerate set given once, and a negative one is imaginary. Stability away from Γ wasn't calculated.", "The values leave out spin–orbit coupling.", "The remaining notes are on the crystal's structure and ground state.", "Where empty 5f levels set the gap, that in r²SCAN can be far narrower than a hybrid functional's, and we haven't tested it against measurement.", "With spin–orbit coupling a gap in r²SCAN is usually too narrow, so it needn't be nearer the real one than the gap without."], "caution": "Some of these results are doubtful; see the notes after them.", "structure": {"cell": {"a": 6.038, "c": 5.587}, "sites": [["K", "2d", "1/3", "2/3", 0.0387], ["Li", "1a", 0, 0, 0], ["Li", "3f", 0.5, 0, 0.5], ["U", "1b", 0, 0, 0.5], ["O", "6i", 0.1648, 0.8352, 0.7064]], "relaxed_in": "r²SCAN", "starting_structure": "a calculated one from the Materials Project"}, "values": {"static_permittivity": null, "electronic_permittivity": 3.08, "ionic_permittivity": null, "refractive_index": 1.75, "principal_refractive_indices": [1.736, 1.764, 1.764], "birefringence": 0.027, "reflectance_below_the_gap": 0.075, "electronic_polarisability_Å3_per_formula_unit": 17.2, "static_permittivity_tensor": null, "electronic_permittivity_tensor": [[3.11, 0, 0], [0, 3.11, 0], [0, 0, 3.01]], "born_charges_e": [{"site": "K", "mean": 1.32, "tensor": [[1.26, 0, 0], [0, 1.26, 0], [0, 0, 1.44]]}, {"site": "Li1", "mean": 1.0, "tensor": [[0.69, 0, 0], [0, 0.69, 0], [0, 0, 1.64]]}, {"site": "Li2", "mean": 1.0, "tensor": [[1.61, 0, 0], [0, 0.73, 0], [0, 0.02, 0.67]]}, {"site": "U", "mean": 4.38, "tensor": [[4.58, 0, 0], [0, 4.58, 0], [0, 0, 3.97]]}, {"site": "O", "mean": -1.84, "tensor": [[-2.25, 0.65, -0.73], [0.65, -1.51, 0.42], [-0.69, 0.4, -1.75]]}], "infrared_active_frequencies_cm-1": [-177, 117, 132, 166, 203, 230, 266, 272, 347, 416, 450, 482, 575, 628], "permittivity_that_each_adds": null, "other_optical_frequencies_cm-1": [-94, -61, 136, 167, 175, 337, 353, 364, 465, 739], "highest_polar_longitudinal_frequency_cm-1": 716}, "ground_state": {"method": "r²SCAN", "program": "dft", "energy_above_hull_meV_per_atom": 155, "magnetic_order": "none"}, "notes_on_the_results": {"notes": ["The static permittivity is too unsure to count as a result. A vibration at Γ is imaginary, at 177i cm⁻¹, so in r²SCAN the crystal would distort, unless zero-point motion or heat holds it. The ions' response holds only at a minimum. Moving the atoms along the vibration at 177i cm⁻¹ would lower the space group to Cm or C2, or further, depending on how its components are combined. From the electrons and the real vibrations alone, the static permittivity would be 9.23 in the plane of a and b and 9.41 along c, with a mean of 9.29. That leaves out a polar vibration that came out imaginary or at zero, so a real crystal's value may be far higher for a field along that vibration's dipole.", "The lowest optical vibration's kinetic energy is 65% Li and 27% O, and the highest one's 100% O.", "By site, the lowest vibration's kinetic energy is 65% Li1 and 27% O.", "The structure's symmetry forbids piezoelectricity."]}, "run_times": {"this_property": ["r²SCAN DFPT Γ-point phonons, permittivity and Born charges with their ground state (13 atoms, 5×5×5 k-mesh, 6×6×6 k-mesh for the field's response in a reduced basis, 10×10×10 k-mesh for the sum of the electric susceptibility): 7.1 min on 16 vCPUs (Intel Xeon)."]}}